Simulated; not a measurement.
{"formula": "SiC", "space_group": "P6_3mc", "property": "spin–orbit splittings at the band edges", "method": {"name": "r²SCAN with spin–orbit coupling", "program": "our DFT code", "known_error": "In our tests on 11 semiconductors with no atom heavier than tellurium, r²SCAN's split-off energies were typically 5% under the measured ones (in Carrier and Wei, arXiv:cond-mat/0403409), while its gaps are usually too narrow, and its spin splittings have had only one test against measurement (Sakano et al., arXiv:1205.3005)."}, "notes": ["The bands, and so the gap, were made self-consistent with spin–orbit coupling, with no atom moved.", "The remaining notes are on the crystal's structure and ground state.", "The gap in r²SCAN is typically 20 to 30% too narrow, by our tests."], "caution": "The crystal's structure or ground state is in some doubt; see the notes after the results.", "structure": {"cell": {"a": 3.075, "c": 5.048}, "sites": [["Si", "2b", "1/3", "2/3", 0], ["C", "2b", "1/3", "2/3", 0.3758]], "relaxed_in": "r²SCAN", "starting_structure": "a measured one from the Crystallography Open Database"}, "values": {"r²SCAN_gap_without_the_coupling_eV": 2.65, "r²SCAN_gap_with_the_coupling_eV": 2.65, "valence_top_at": "Γ", "conduction_bottom_at": "K", "valence_spin_splitting_meV": 0, "valence_spin_splitting_coefficient_α_eV_Å": "under 0.05", "conduction_spin_splitting_meV": 0}, "measured": ["The measured band gap is 3.33 eV, the lowest indirect exciton gap, at an unstated temperature, taken here to be of the form with space group P6_3mc (quoted by Adachi, Optical Constants of Crystalline and Amorphous Semiconductors, 1999).", "A measured gap includes the effects of vibrations and of spin–orbit coupling, which usually narrow it, and an optical one is lower again by the exciton's binding. Where the gap is indirect, a value that isn't said to be direct or indirect may be the lowest direct gap.", "Measured: band gap 3.2 eV (2H).", "Measured: band gap 3.3 eV (2H, indirect).", "Measured: band gap 3.3 eV (2H, 298 K, indirect, approximate)."], "ground_state": {"method": "r²SCAN", "program": "our DFT code", "energy_above_hull_meV_per_atom": 0, "magnetic_order": "none"}, "notes_on_the_results": {"notes": ["Without the coupling, the valence edge at Γ has three levels within 113 meV. With it, the second pair of levels there lies 8.3 meV lower than the first, and the third 118 meV lower. The closest fit to one threefold level has a split-off energy of 13 meV. That doesn't count as a value, since unrelated levels can fit so small an energy by chance.", "Without the coupling, the conduction edge isn't a threefold level that lies clear of the other bands, so it gets no split-off energy.", "Spins at the valence edge: the band's two branches lie within 1 meV of each other. Near Γ they have no splitting that is linear in k, or one with a coefficient under 0.05 eV Å.", "Spins at the conduction edge: the band's two branches lie within 1 meV of each other. The edge is a valley away from the k-points at which time reversal makes them meet, so it has no Rashba coefficient.", "The remaining notes are on the crystal's structure and ground state.", "Another structure of this formula is level with the crystal within the error of its estimate. The estimate rests on a stored DFT result in VASP's r²SCAN, shifted by a fit to the scale of our DFT code's r²SCAN. Only the shift depends on a structure that a learned potential relaxed."]}, "run_times": {"this_property": ["Our DFT code, r²SCAN+SOC single point with band energies (4 atoms, 320 k-points, with a search for the band edges): 15 s on 4 vCPUs (Intel Xeon)."]}}